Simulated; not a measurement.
{"material": "amorphous Hf₆₄Al₂₉Zr₇ oxide", "nominal_atomic_percent": {"Al": 10.16, "Hf": 22.42, "O": 64.97, "Zr": 2.45}, "how_its_cells_were_made": "The learned potential PET-MAD-S 1.6 cooled 6 melts of about 99 atoms (starting temperature 4000 to 4400 K) at 87 to 98 K/ps, with its pressure corrected to DFT's, to 45% of their starting temperature, and then to 300 K in a few ps. VASP, in r²SCAN+rVV10 without spin, then relaxed each glass's atoms and volume at 0 K. Springs kept the hot anions from pairing. So fast a quench leaves more disorder than a real glass has, and the composition may really crystallise or unmix.", "cells": 6, "density": {"method": "The volume that VASP's r²SCAN+rVV10 gave after the learned potential's quench.", "known_error": "It was 4% from the measured density (root mean square) in 45 oxide glasses and dense films.", "g_per_cm3": 7.76}, "thermal_conductivity": {"method": "Calculated by the harmonic theory of Allen and Feldman, in r²SCAN+rVV10 without spin, by our plane-wave PAW DFT code. That relaxed each cell's atoms again at its volume, to 0.003 eV/Å, and found its force constants by perturbation theory, at 500 eV and Γ. They were interpolated to 4×4×4 wavevectors, with the long-ranged forces of the Born charges. A mode's diffusivity sums its couplings to the others by the heat flux, and we gave that sum's delta function a Gaussian's standard deviation of 1.2 to 1.3 meV, which is four spacings of the lower half of the modes. The modes have Bose–Einstein statistics, and the structure is frozen at every temperature. Anharmonicity, the long free paths of sound waves, any electrons' heat and a film's interfaces are left out.", "known_error": "It usually reads low, and it failed its check on films. For about 55 bulk oxide glasses at room temperature, it gave a median 0.8 of the measured value, and 0.65 to 1.1 for eight in ten. About a quarter of those were measured as diffusivities, which we multiplied by our own heat capacities. For 19 oxide and nitride films the median was 0.8 too, but that range was 0.5 to 1.6, and it predicted the changes between one laboratory's films no better than assuming none. In–Zn and In–Ga–Zn oxides read 0.45 to 0.75, and no oxide of Hf or Zr could be checked. Other temperatures are nearly unchecked, and the cold values can be much lower still, as Si₃N₄'s was at 100 K.", "numerical_tests": "In tests on three to fourteen oxide cells each, other k-points, a higher cutoff or HSE06 moved the value at 300 K by under 2%. Twice the atoms moved Al₂O₃'s by 2%, and SiO₂'s by −1 ± 8%. VASP's force constants, with our own sum, agreed within 3% in two cells.", "cautions": ["Some of these results are doubtful; see the notes after them."], "at_300_k_w_per_m_k": 0.872, "its_standard_error_over_the_cells": 0.02, "by_cell_at_300_k_w_per_m_k": {"1": 0.913, "2": 0.848, "3": 0.891, "4": 0.938, "5": 0.805, "6": 0.84}, "thermal_diffusivity_at_300_k_mm2_per_s": 0.343, "by_temperature_w_per_m_k": {"100 K": 0.393, "150 K": 0.564, "200 K": 0.698, "250 K": 0.799, "300 K": 0.872, "400 K": 0.966, "500 K": 1.02, "600 K": 1.05}, "notes_on_the_results": {"cautions": ["In cell 3, some interpolated modes away from Γ are imaginary, and are left out."]}}, "minimum_thermal_conductivity": {"method": "Cahill and Pohl's formula, for comparison, with the speeds of sound from Voigt's averages of VASP's r²SCAN+rVV10 elastic constants. For those a learned potential proposed how the ions follow a strain.", "known_error": "For about 75 oxides and nitrides, the value at 300 K was a median 1.0 times the measured one, and 0.7 to 1.6 for eight in ten. Such cells' Young's moduli average about a fifth under the measured ones, so the speeds are probably a tenth low.", "longitudinal_and_transverse_speeds_km_per_s": [5.18, 2.79], "at_300_k_w_per_m_k": 1.0, "at_high_temperature_w_per_m_k": 1.2}, "thermodynamics": {"method": "Our harmonic sums over the same r²SCAN+rVV10 modes of our DFT code, at constant volume.", "known_error": "They weren't checked against measurements. They leave out anharmonicity, expansion, the glass transition and the configurational entropy.", "heat_capacity_j_per_g_k": {"100 K": 0.127, "150 K": 0.195, "200 K": 0.252, "250 K": 0.295, "300 K": 0.328, "400 K": 0.37, "500 K": 0.395, "600 K": 0.41}, "vibrational_entropy_at_300_k_j_per_k_and_mole_of_atoms": 18.4, "zero_point_energy_mev_per_atom": 73.6}, "vibrations": {"method": "Our sums over the same harmonic r²SCAN+rVV10 modes and Allen–Feldman diffusivities of our DFT code, with the cells pooled. A participation ratio is 1 where all atoms share a mode's energy equally.", "known_error": "They weren't checked against measurements. In four cells of various glasses, VASP's wavenumbers agreed within about 5 cm⁻¹ (root mean square). So small a cell describes the lowest band poorly, and overstates a localised mode's participation ratio.", "columns": ["per cent of the modes", "their mean diffusivity in mm²/s", "per cent of the conductivity at 300 K", "their mean participation ratio at Γ", "per cent of the infrared intensity at Γ, by the Born charges of every cell"], "by_wavenumber_per_cm": {"0 to 50": [1.4, 0.918, 5.1, 0.15, 0.2], "50 to 100": [6.7, 0.493, 13.1, 0.2, 0.6], "100 to 150": [8.9, 0.379, 13.1, 0.22, 1.4], "150 to 200": [7.7, 0.326, 9.5, 0.3, 3.3], "200 to 250": [7.4, 0.294, 7.9, 0.39, 5.7], "250 to 300": [7.0, 0.316, 7.7, 0.37, 9.2], "300 to 350": [7.1, 0.333, 7.8, 0.4, 9.9], "350 to 400": [6.8, 0.328, 6.9, 0.38, 12.1], "400 to 450": [6.9, 0.324, 6.4, 0.37, 9.4], "450 to 500": [6.9, 0.315, 5.8, 0.35, 10.2], "500 to 550": [6.8, 0.292, 4.8, 0.34, 10.4], "550 to 600": [5.7, 0.291, 3.7, 0.33, 7.5], "600 to 650": [4.6, 0.289, 2.7, 0.3, 5.9], "650 to 700": [4.0, 0.277, 2.0, 0.29, 3.2], "700 to 750": [3.7, 0.26, 1.5, 0.27, 3.4], "750 to 800": [3.9, 0.228, 1.3, 0.21, 3.1], "800 to 850": [2.4, 0.172, 0.5, 0.13, 2.2], "850 to 900": [1.3, 0.126, 0.2, 0.07, 1.5], "900 to 950": [0.4, 0.078, 0.0, 0.04, 0.6], "950 to 1000": [0.2, 0.053, 0.0, 0.02, 0.4]}}, "dielectric_response": {"method": "Perturbation theory in r²SCAN+rVV10 by our DFT code, on a shifted 2×2×2 mesh, with the ions' part from the harmonic modes at Γ. One soft mode can dominate that part in a cell, so these are medians over every cell.", "known_error": "These weren't themselves checked against measurements. In 356 oxide cells both constants were a median 2% above those of a method in VASP, whose static constant erred by about 25% against measured oxides. That one was 1.6 to 1.8 times too high for five of nine films with much La or Zr, and only 0.4 to 0.6 of the four highest measured constants, those of Nb₂O₅, SrTa₂O₆, LaLuO₃ and a bismuth borate.", "electronic_dielectric_constant": 4.02, "static_dielectric_constant": 18.3, "mean_born_charges_e": {"Al": 3.03, "Hf": 4.87, "O": -2.34, "Zr": 4.98}}, "run_times": ["r²SCAN+rVV10 relaxation, perturbation theory with a field and Allen–Feldman sums in our DFT code, 6 runs (97 to 100 atoms): 597 to 739 s each on 16 vCPUs (AMD EPYC)."]}